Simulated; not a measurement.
{"formula": "MgHgSn2P4", "space_group": "I-4", "property": "point defect", "of": {"defect": "P vacancy"}, "method": {"name": "HSE06 supercell at one k-point, with the atoms held where r²SCAN+rVV10 left them after a search in PBEsol, and corrected for its size", "program": "VASP 6.6.1, with our DFT code for the band gap and the permittivities, and pydefect 0.10.1 for the correction", "known_error": "Seven anion vacancies' levels were 0.5 eV from measured ones on average."}, "notes": ["Charges from +3 to −1 were calculated, in a supercell of 48 atoms whose images lie 10.9 Å apart. There, at one mean-value k-point, away from Γ, VASP relaxed twelve defect structures with PBEsol, and then, with r²SCAN+rVV10, the best at each charge that the defect held. A relaxation stops, often at its first step in the second functional, once it is predicted to gain under 4 meV more in the first or 8 meV in the second, and that gain is counted. One that runs out of steps may have up to 50 meV left. The size correction (after Kumagai and Oba) uses a static permittivity of 13.6 to 13.9 by axis.", "The remaining notes are on the crystal's structure and ground state.", "Without spin–orbit coupling, a narrow gap in r²SCAN+rVV10 of a compound of Sb, Te, Hg or Tl can be too wide as well as too narrow."], "structure": {"cell": {"a": 5.889, "c": 11.505}, "sites": [["Mg", "2a", 0, 0, 0], ["Hg", "2c", 0, 0.5, 0.25], ["Sn", "2b", 0, 0, 0.5], ["Sn", "2d", 0, 0.5, 0.75], ["P", "8g", 0.2457, 0.2527, 0.6237]], "relaxed_in": "r²SCAN+rVV10", "starting_structure": "a calculated one from the Open Quantum Materials Database"}, "values": {"host_band_gap_eV": 1.35, "stable_charges": [1, 0, -1], "transition_levels": [{"charges": "+1/0", "above_valence_band_eV": 0.65, "below_conduction_band_eV": 0.7}, {"charges": "0/-1", "above_valence_band_eV": 0.9, "below_conduction_band_eV": 0.45}]}, "ground_state": {"method": "r²SCAN+rVV10", "program": "our DFT code", "energy_above_hull_meV_per_atom": 43, "magnetic_order": "none"}, "notes_on_the_results": {"notes": ["VASP then ran HSE06 on three of the defect's structures and on the perfect cell, with the atoms held. Those are the states that were stable in r²SCAN or might become so, and the hybrid hasn't tested any other charge. The valence-band top is the perfect cell's highest level, moved by r²SCAN's step from its k-point to the true top, and the gap of 1.3 eV is HSE06's by our DFT code. These values leave out spin–orbit coupling, which narrows the ground state's gap by 0.02 eV.", "As the Fermi level rises through the gap, the defect's charge goes from +1 to 0, then −1. (+1/0) lies 0.65 eV above the valence-band top and 0.70 eV below the conduction-band bottom. (0/−1) lies 0.90 eV above the valence-band top and 0.45 eV below the conduction-band bottom.", "Counting from the valence-band top, the study from r²SCAN+rVV10's energies, in the same gap, has (+1/0) at 0.56 eV; (0/−1) at 0.84 eV. Not all of that study's levels are settled.", "At a charge of +1, its 2 nearest Sn (at first 2.52 Å away) move about 0.3 Å inwards, its nearest Mg (at first 2.53 Å away) moves about 0.25 Å outwards, and its nearest Hg (at first 2.56 Å away) moves about 0.45 Å outwards. At a charge of 0, with one unpaired electron and 58% of the atoms' spin on two Sn and one P, its 2 nearest Sn (at first 2.52 Å away) move about 0.35 Å inwards, its nearest Mg (at first 2.53 Å away) moves about 0.05 Å outwards, and its nearest Hg (at first 2.56 Å away) moves about 0.45 Å outwards. At a charge of −1, its 2 nearest Sn (at first 2.52 Å away) move about 0.35 Å inwards, its nearest Mg (at first 2.53 Å away) moves about 0.35 Å inwards, and its nearest Hg (at first 2.56 Å away) moves about 0.45 Å outwards."]}, "run_times": {"this_property": ["Our DFT code, r²SCAN single point, 2 runs (8 atoms): 6 s (4×4×4 k-mesh) and 10 s (200 k-points) on 4 vCPUs (AMD EPYC).", "Our DFT code, r²SCAN single point with band energies, 2 runs (8 atoms, 4×4×4 k-mesh): 6 s (bands at 18 k-points) and 11 s (bands at 62 k-points) on 4 vCPUs (AMD EPYC).", "Our DFT code, HSE06 single point with band energies (8 atoms, 75 k-points, bands at 2 k-points): 27 s on 16 vCPUs (AMD EPYC 9R45).", "Our DFT code, r²SCAN single point with band energies (8 atoms, 5×5×5 k-mesh, bands at 4 k-points): 28 s on 4 vCPUs (AMD EPYC 7R43).", "Our DFT code, r²SCAN DFPT Γ-point phonons, permittivity and Born charges with their ground state (8 atoms, 128 k-points, 9×9×9 k-mesh for the density and further k-points of its own for the field's response): 85 s on 16 vCPUs (Intel Xeon).", "pydefect, finite-size charge corrections, 13 runs: 2 to 3 s each on 4 vCPUs (AMD EPYC), summing to 33 s.", "Its runs, timed or not, include those on the perfect crystal, and the semilocal search for the defect's structures."]}}